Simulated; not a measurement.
{"formula": "LaOCl", "space_group": "P4/nmm", "property": "dielectric response", "method": {"name": "r²SCAN perturbation theory, at 0 K", "program": "dft", "known_error": "In our tests against measurements, in r²SCAN, electronic permittivities of main-group and closed-shell compounds were typically 4% too high (65 crystals), and static ones under 20 were 4% off (85, mostly measured at room temperature)."}, "notes": ["The indices and the reflectance, at normal incidence, hold well below the gap and above the vibrations, and the polarisability is by Clausius and Mossotti's relation. A single permittivity is a mean over directions, and the single index and the reflectance follow from the mean electronic permittivity. The principal indices are listed lowest first, and the birefringence is their spread.", "Tensors have x along a and y in the plane of a and b, and a Born tensor is that of the atom at its site's listed position, with a row for each direction of the field.", "The listed frequencies are harmonic, at Γ and transverse, with each degenerate set given once. Stability away from Γ wasn't calculated.", "The remaining notes are on the crystal's structure and ground state.", "The gap in r²SCAN is typically 20 to 30% too narrow, by our tests."], "values": {"static_permittivity": 15.2, "electronic_permittivity": 4.04, "ionic_permittivity": 11.1, "refractive_index": 2.01, "principal_refractive_indices": [1.97, 2.029, 2.029], "birefringence": 0.059, "reflectance_below_the_gap": 0.113, "electronic_polarisability_Å3_per_formula_unit": 7.08, "static_permittivity_tensor": [[17.2, 0, 0], [0, 17.2, 0], [0, 0, 11.1]], "electronic_permittivity_tensor": [[4.12, 0, 0], [0, 4.12, 0], [0, 0, 3.88]], "born_charges_e": [{"site": "La", "mean": 4.11, "tensor": [[4.35, 0, 0], [0, 4.35, 0], [0, 0, 3.64]]}, {"site": "O", "mean": -2.71, "tensor": [[-2.99, 0, 0], [0, -2.99, 0], [0, 0, -2.16]]}, {"site": "Cl", "mean": -1.4, "tensor": [[-1.36, 0, 0], [0, -1.36, 0], [0, 0, -1.48]]}], "infrared_active_frequencies_cm-1": [115, 148, 296, 464], "permittivity_that_each_adds": [4.71, 2.02, 4.03, 0.38], "other_optical_frequencies_cm-1": [117, 170, 179, 210, 318, 421], "highest_polar_longitudinal_frequency_cm-1": 536}, "measured": ["Measured on LaClO (P4/nmm): static permittivity 10.8 (nanostructure, along c)."], "structure": {"origin_choice": 2, "cell": {"a": 4.119, "c": 6.947}, "sites": [["La", "2c", 0.25, 0.25, 0.1744], ["O", "2a", 0.75, 0.25, 0], ["Cl", "2c", 0.25, 0.25, 0.6317]], "relaxed_in": "r²SCAN", "starting_structure": "a measured one from the Crystallography Open Database"}, "ground_state": {"method": "r²SCAN", "program": "dft", "energy_above_hull_meV_per_atom": 0, "magnetic_order": "none"}, "notes_on_the_results": {"notes": ["Of the 11.1 that the ions add to the mean permittivity, 4.71 comes from the vibration at 115 cm⁻¹ (kinetic energy 81% Cl and 19% La), 4.03 from that at 296 cm⁻¹ (91% O) and 2.02 from that at 148 cm⁻¹ (78% Cl and 22% La). The polar vibrations' mean frequency, weighted by what each adds and taken over inverse squares, is 150 cm⁻¹.", "The lowest optical vibration's kinetic energy is 81% Cl and 19% La, and the highest one's 91% O.", "The structure's symmetry forbids piezoelectricity."]}, "run_times": {"this_property": ["r²SCAN DFPT Γ-point phonons, permittivity and Born charges with their ground state (6 atoms, 72 k-points, further k-points of its own for the field's response): 35 s on 4 vCPUs (Intel Xeon)."]}}